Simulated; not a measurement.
{"formula": "Zr6NiPb2", "space_group": "P-62m", "property": "plasma frequency and Fermi velocity", "method": {"name": "r²SCAN", "program": "The DFT code and BoltzTraP2 26.3.1", "known_error": "In our tests on 28 metals, its plasma frequencies missed the measured ones by 13% in the median and were mostly too high, most of all in the magnets Fe and FeSn, at 1.7 and 2.6 times the measured."}, "notes": ["BoltzTraP2 interpolated the bands from 120 irreducible k-points. The sums over the Fermi surface are at 300 K, without spin–orbit coupling. The plasma frequency is Drude's, unscreened. All electrons are taken to have one mean free path λ, which isn't calculated. Correlations that make electrons heavier are left out."], "values": {"plasma_frequency_eV": 3.51, "rms_fermi_velocity_1e5_m_per_s": 3.5, "resistivity_times_mean_free_path_1e-16_ohm_m2": 14.3, "lowest_plasma_frequency_eV": 2.06, "highest_plasma_frequency_eV": 5.34, "resistivity_times_mean_free_path_along_best_axis_1e-16_ohm_m2": 6.32, "resistivity_times_mean_free_path_along_worst_axis_1e-16_ohm_m2": 38.8}, "structure": {"cell": {"a": 7.972, "c": 3.607}, "sites": [["Zr", "3f", 0.393, 0, 0], ["Zr", "3g", 0.7613, 0, 0.5], ["Ni", "1a", 0, 0, 0], ["Pb", "2d", "1/3", "2/3", 0.5]], "relaxed_in": "r²SCAN", "starting_structure": "a calculated one from the Alexandria database"}, "ground_state": {"method": "r²SCAN", "program": "dft", "energy_above_hull_meV_per_atom": 0, "magnetic_order": "none"}, "notes_on_the_results": {"notes": ["The plasma frequency is 2.06 eV in the ab plane and 5.34 along c, with a root mean square of 3.51. On their own k-mesh, these sums have 0.85 states per eV and atom at the Fermi level.", "The resistivity times λ is 38.8 × 10⁻¹⁶ Ω m² in the ab plane and 6.32 along c, with a harmonic mean of 14.3."]}, "run_times": {"this_property": ["r²SCAN single point with band energies (9 atoms, 275 k-points, bands at 49 k-points): 20 s on 4 vCPUs (Intel Xeon).", "r²SCAN single point with band energies, 2 runs (9 atoms, 275 k-points): 24 s (bands at 120 k-points) and 31 s (bands at 320 k-points) on 16 vCPUs (Intel Xeon).", "BoltzTraP2, band interpolation and Boltzmann transport, 2 runs (9 atoms, 10 bands): 3 s (49 irreducible k-points) and 3 s (120 irreducible k-points) on 4 vCPUs (AMD EPYC).", "Together these used 16 vCPU-minutes."]}}